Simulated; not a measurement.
{"formula": "CaNiSi", "space_group": "P2_1/c", "property": "relaxed structure and formation energy", "method": {"name": "r²SCAN", "program": "dft", "known_error": "On alloys and other crystals with few anions or none in our tests, it missed measured formation enthalpies by 0.05 eV per atom and volumes by 1.5% on average. Its competing phases and elements may have used one too. Put on one zero, their energies agreed within 0.13 meV per atom in nine of ten, but about one magnetic run in fifty ended in another state."}, "notes": ["A learned potential took the relaxation's first steps, and DFT finished it. No distortion of lower symmetry was looked for, except any that an order of spins or orbitals brings, so the crystal may be unstable against one.", "The hull is built from a list of measured and predicted phases of these elements, in the same method. Most of those were relaxed by a learned potential and then loosely by DFT, which in a few left the potential's cell as it was.", "In our tests the cohesive energies of 22 transition metals missed by 0.4 eV per atom on average, and a compound carries its elements' errors in proportion.", "The states at the Fermi level are averaged over about 0.1 eV.", "The formation energy is relative to fcc Ca, ferromagnetic fcc Ni and diamond Si."], "structure": {"cell": {"a": 5.905, "b": 5.929, "c": 7.291, "beta": 119.36}, "sites": [["Ca", "4e", 0.1978, 0.1392, 0.3903], ["Ni", "4e", 0.3862, 0.599, 0.3209], ["Si", "4e", 0.2762, 0.6421, 0.5723]], "relaxed_in": "r²SCAN", "before_relaxation": {"source": "a calculated one, made by putting other elements into a structure from the Materials Project or the Crystallography Open Database and relaxing it with the learned potential PET-OMat", "space_group": "P2_1/c", "cell": {"a": 5.839, "b": 5.874, "c": 7.365, "beta": 118.37}, "sites": [["Ca", "4e", 0.1995, 0.1366, 0.3901], ["Ni", "4e", 0.386, 0.6026, 0.3179], ["Si", "4e", 0.2625, 0.6362, 0.5652]]}}, "values": {"formation_energy_eV_per_atom": -0.596, "energy_above_hull_meV_per_atom": 0, "cohesive_energy_eV_per_atom": 4.4, "band_gap_eV": 0.0, "states_at_fermi_level_per_eV_per_atom": 0.29, "unenhanced_sommerfeld_coefficient_mJ_per_K2_per_mol_of_atoms": 0.69, "density_g_per_cm3": 3.79, "volume_Å3_per_atom": 18.54, "magnetic_order": "none", "dimensions_of_bonding": 3, "is_polar": false, "nearest_neighbours_Å": {"Ni–Si": 2.22, "Ca–Ni": 2.79}, "neighbours": {"Ca": "4 Ni at 2.79 to 3.11 Å, 6 Si at 3.07 to 3.25 Å and 1 Ca at 3.52 Å [2 more Ni at 3.49 to 3.51 Å]", "Ni": "3 Si (1 at 2.22, 1 at 2.24 and 1 at 2.26 Å), 1 Ni at 2.56 Å and 4 Ca at 2.79 to 3.11 Å", "Si": "3 Ni (1 at 2.22, 1 at 2.24 and 1 at 2.26 Å) and 6 Ca at 3.07 to 3.25 Å [1 more Ca at 3.61 Å]"}, "shortest_distances_of_other_pairs_Å": {"Si–Si": 3.35}, "lowest_mixture_of_other_formulas": [{"formula": "CaNi3Si2", "space_group": "Imma", "share_of_atoms": 0.667, "formation_energy_eV_per_atom": -0.614, "structure_is_from": "our own calculations"}, {"formula": "Ca2Si", "space_group": "Pnma", "share_of_atoms": 0.333, "formation_energy_eV_per_atom": -0.544, "structure_is_from": "the Materials Project"}], "energy_above_that_mixture_meV_per_atom": -5}, "notes_on_the_results": {"notes": ["Another structure of this formula, one built by analogy with a form of CaPtSi, in space group P2_13, lies 14 meV per atom above the crystal.", "The relaxed crystal is itself among the listed phases, one built by analogy with a form of CaPdSi.", "No lower state came from starting with parallel spins.", "It has no gap, as the valence and conduction bands overlap, by at least 0.65 eV."]}, "run_times": {"relaxation_and_ground_state": ["The learned potential PET-OMat, first guess at the structure, which DFT may not use (12 atoms): 19 s on 4 vCPUs (Intel Xeon).", "r²SCAN single point, 2 runs (12 atoms): 16 s (48 k-points, spin-polarised) and 16 s (150 k-points, light settings) on 4 vCPUs (AMD EPYC).", "r²SCAN single point, 3 runs (12 atoms): from 10 s (150 k-points, spin-polarised, light settings) to 14 s (420 k-points) on 16 vCPUs (AMD EPYC), summing to 34 s.", "r²SCAN relaxation (12 atoms, 160 k-points, 6 steps): 15 s on 16 vCPUs (AMD EPYC).", "r²SCAN single point with band energies, 3 runs (12 atoms, 210 k-points): from 9 s (bands at 20 k-points) to 20 s (bands at 311 k-points) on 16 vCPUs (AMD EPYC), summing to 40 s.", "Together these used 27 vCPU-minutes."]}}